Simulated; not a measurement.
{"formula": "NaAlGe", "space_group": "P4/nmm", "property": "sound speeds, the Debye temperature, and rough estimates of the thermal conductivity", "method": {"name": "Christoffel's equation for sound, starting from the crystal as relaxed in revPBE", "program": "dft", "run_in": "revPBE", "by_quantity": ["Debye temperature, longitudinal speed of sound, transverse speed of sound: revPBE, from the elastic constants"], "in_general": "The elastic constants, from strained cells in the ground state's own method, give the speeds and the Debye temperature. Cahill's model gives the conductivity of a glass, and Slack's formula a rough one for the crystal, with no scattering calculated and the anharmonicity guessed from Poisson's ratio. In our test on 51 measured crystals, with r²SCAN's elastic constants, Slack's was typically off by a factor of 2.6, either way. The ground state's own program gives the stresses. Our own scripts fit the elastic constants to them, and apply the published formulas."}, "values": {"longitudinal_sound_speed_of_a_polycrystal_in_km/s": 4.44, "shear_sound_speed_of_a_polycrystal_in_km/s": 2.53, "Debye_mean_of_the_sound_speeds_in_km/s": 2.81, "highest_sound_speed_in_any_direction_in_km/s": 4.92, "lowest_sound_speed_in_any_direction_in_km/s": 2.24, "acoustic_impedance_of_a_polycrystal_in_MRayl": 13.5, "Debye_temperature_from_the_elastic_constants_in_K": 297, "least_lattice_thermal_conductivity_at_300_K_by_Cahill's_model_in_W/(m_K)": 0.63, "lattice_thermal_conductivity_at_300_K_by_Slack's_formula_in_W/(m_K)": null}, "structure": {"origin_choice": 2, "cell": {"a": 4.22, "c": 7.535}, "sites": [["Na", "2c", 0.25, 0.25, 0.3595], ["Al", "2a", 0.75, 0.25, 0], ["Ge", "2c", 0.25, 0.25, 0.7873]], "relaxed_in": "revPBE", "starting_structure": "a measured one from the Crystallography Open Database"}, "notes_on_the_results": {"notes": ["Sound, from the elastic constants by the DFT code's revPBE: in a polycrystal 4.44 km/s lengthwise and 2.53 in shear, from a bulk modulus of 33.9 GPa, a shear modulus of 19.5 GPa and a density of 3.03 g/cm³. Its acoustic impedance is 13.5 MRayl.", "The three waves' speeds in km/s are 4.92, 2.45 and 2.24 along a; 4.16, 2.45 and 2.45 along c. Over all directions they range from 2.24 to 4.92.", "Debye temperature: 297 K, from a mean speed of 2.81 km/s, which is over the single crystal's directions and weights the slowest waves most.", "Cahill's model gives 0.63 W/(m K) at 300 K for the conductivity that its lattice would have as a glass, which is roughly the least that it could have.", "In revPBE it is a metal, whose electrons carry and scatter heat, so Slack's estimate is left out."]}, "run_times": {"this_calculation": ["revPBE relaxation in a fixed cell for the elastic constants, 4 runs (6 atoms, 2,304 k-points): from 15 s (5 steps) to 28 s (4 steps) on 16 vCPUs (AMD EPYC), summing to 85 s."]}}